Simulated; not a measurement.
{"formula": "Cu2MoO4", "space_group": "Fddd", "property": "Seebeck coefficient against doping and temperature", "of": {"carriers": "electrons"}, "method": {"name": "Boltzmann equation at a constant relaxation time, on HSE06's bands with spin–orbit coupling, as our own script fitted them to its levels and r²SCAN's", "program": "The DFT code and BoltzTraP2 26.3.1", "known_error": "In our only tests with gaps over 1 eV in r²SCAN, on three oxides and TiCoSb, whose gaps reach 2.2 eV, it fell short of all 14 measured coefficients, typically by a third."}, "notes": ["BoltzTraP2 interpolated the bands from 132 k-points that symmetry leaves distinct, and misses further points near the edges by about 1 meV.", "Each mass is that of one parabolic band with as many electrons and the same conductivity or Seebeck coefficient.", "The values without an axis are for grains of all orientations side by side.", "While one sign of carrier conducts, the coefficient depends on how the relaxation time changes with energy, and not on its length. The second set of values has scattering in proportion to the density of states, which in doped crystals missed measurements by more, nearly always falling short, and sometimes had the wrong sign.", "Doping only moves the Fermi level in the static crystal's bands, which is crude at 10²¹ per cm³. Phonon drag and polarons are left out, and whether the crystal can be so doped or so heated isn't calculated.", "The remaining notes are on the crystal's structure and ground state.", "r²SCAN binds monovalent Cu in oxides too weakly against divalent Cu and the metal, by about 0.1 eV for each Cu atom in our test against measurement. So it makes Cu₂O unstable against CuO and Cu, though the real one is stable.", "r²SCAN puts Cu's and Ag's filled d levels too high, so such a compound's gap is typically 0.8 to 1.5 eV too narrow, and can close."], "caution": "Some of these results are doubtful; see the notes after them.", "structure": {"origin_choice": 2, "cell": {"a": 8.917, "b": 9.26, "c": 9.949}, "sites": [["Cu", "16g", 0.125, 0.125, 0.4927], ["Mo", "8a", 0.125, 0.125, 0.125], ["O", "32h", -0.0133, 0.267, 0.4833]], "relaxed_in": "r²SCAN", "starting_structure": "a calculated one from the Open Quantum Materials Database"}, "values": {"net_doping_per_cm3": [1e+18, 1e+19, 1e+20, 1e+21], "seebeck_coefficient_microvolt_per_K": {"300 K": [-696, -498, -301, -121], "600 K": [-776, -577, -380, -187], "900 K": [-817, -618, -420, -224]}, "seebeck_coefficient_with_scattering_by_density_of_states_microvolt_per_K": {"300 K": [-653, -455, -261, -82], "600 K": [-729, -531, -333, -141], "900 K": [-776, -578, -380, -186]}, "seebeck_coefficient_by_axis_microvolt_per_K": {"a": {"300 K": [-696, -497, -301, -119], "600 K": [-773, -575, -377, -184], "900 K": [-814, -616, -417, -221]}, "b": {"300 K": [-696, -497, -301, -120], "600 K": [-774, -576, -378, -186], "900 K": [-815, -616, -418, -222]}, "c": {"300 K": [-707, -509, -315, -146], "600 K": [-806, -608, -410, -219], "900 K": [-846, -648, -450, -253]}}, "conductivity_over_relaxation_time_1e18_per_ohm_m_s": {"300 K": [0.009, 0.09, 0.89, 8.1], "600 K": [0.007, 0.07, 0.69, 6.4], "900 K": [0.0054, 0.054, 0.54, 5.0]}, "conductivity_over_relaxation_time_by_axis_1e18_per_ohm_m_s": {"a": {"300 K": [0.012, 0.12, 1.2, 11], "600 K": [0.0096, 0.096, 0.95, 8.6], "900 K": [0.0073, 0.073, 0.72, 6.7]}, "b": {"300 K": [0.013, 0.13, 1.3, 12], "600 K": [0.01, 0.1, 1.0, 9.2], "900 K": [0.0078, 0.078, 0.77, 7.2]}, "c": {"300 K": [0.0014, 0.014, 0.14, 1.4], "600 K": [0.0013, 0.013, 0.13, 1.3], "900 K": [0.0012, 0.012, 0.12, 1.1]}}, "fermi_level_above_the_conduction_band_bottom_eV": {"300 K": [-0.15, -0.09, -0.03, 0.06], "600 K": [-0.35, -0.24, -0.12, 0.02], "900 K": [-0.58, -0.41, -0.23, -0.04]}, "conductivity_mass_in_electron_masses": {"300 K": [3.1, 3.1, 3.2, 3.5], "600 K": [4.0, 4.0, 4.1, 4.4], "900 K": [5.2, 5.2, 5.2, 5.6]}, "seebeck_mass_in_electron_masses": {"300 K": [4.8, 4.8, 4.8, 4.6], "600 K": [4.4, 4.4, 4.4, 4.3], "900 K": [4.1, 4.1, 4.1, 3.9]}, "highest_power_factor_over_relaxation_time_1e10_W_per_m_K2_s": {"300 K": 12, "600 K": 22, "900 K": 25}, "doping_at_that_power_factor_per_cm3": {"300 K": 6e+20, "600 K": 1e+21, "900 K": 1e+21}, "seebeck_coefficient_at_that_power_factor_microvolt_per_K": {"300 K": -156, "600 K": -187, "900 K": -224}, "gap_of_these_bands_eV": 2.53}, "ground_state": {"method": "r²SCAN", "program": "dft", "energy_above_hull_meV_per_atom": 52, "magnetic_order": "none"}, "notes_on_the_results": {"notes": ["The bands are r²SCAN's, corrected by a fit to HSE06's own levels at 37 k-points. Near the edges the fit misses a point that is left out of it by about 4 meV, on average.", "The bands have a gap of 2.53 eV, against a gap of 1.58 eV in r²SCAN with spin–orbit coupling.", "Within 0.3 eV of their bottom, the conduction bands have minima at a point near k = (0, 0, 0.57) (2 valleys), at the zone-boundary point k = (0, 0, 1) (one valley, 0.04 eV higher) and at the zone-boundary point k = (0, 1, 0) (one valley, shared by 2 bands, 0.16 eV higher). Here k is in the reciprocal axes of the conventional cell. Valleys with a barrier of under 15 meV between them count as one.", "The highest power factor is sought among the dopings of 10¹⁷ to 10²¹ per cm³ that give the coefficient the carriers' own sign, and leave the Fermi level within 0.5 eV of the gap. At 600 and 900 K it is still rising at one of those limits.", "The remaining notes are on the crystal's structure and ground state.", "The crystal's relaxation moved far from the starting structure."]}, "run_times": {"this_property": ["r²SCAN+SOC single point with band energies, 4 runs (14 atoms, 4×4×4 k-mesh): from 9 s (bands at 7 k-points) to 26 s (bands at 65 k-points) on 16 vCPUs (AMD EPYC), summing to 78 s.", "Gaussian-process model of a hybrid's correction to the bands, 3 runs: 1 to 2 s each on 4 vCPUs (Intel Xeon), summing to 5 s.", "HSE06+SOC single point with band energies, 2 runs (14 atoms, 16 k-points, light settings): 91 s (bands at 12 k-points) and 1.8 min (bands at 18 k-points) on 16 vCPUs (AMD EPYC).", "BoltzTraP2, band interpolation and Boltzmann transport (14 atoms, 11 bands, 132 irreducible k-points): 5 s on 4 vCPUs (Intel Xeon).", "BoltzTraP2, band interpolation and search for valleys (14 atoms, 11 bands, 132 irreducible k-points): 2 s on 4 vCPUs (Intel Xeon).", "Together these used 74 vCPU-minutes."]}}